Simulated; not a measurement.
{"formula": "Ba3Hf2O5S2", "space_group": "I4/mmm", "property": "band gap", "method": {"name": "HSE06, without phonons or spin–orbit coupling, but for the values that name the coupling", "program": "dft", "known_error": "In our tests on 150 semiconductors to which it gave 1 to 4 eV, HSE06 missed the measured gap by 0.3 eV on average, and was up to about 1 eV too narrow in ionic ones."}, "notes": ["The change that spin–orbit coupling makes to the gap is from HSE06 made self-consistent with it.", "In our tests on 16 gaps under 4 eV, HSE06 with the coupling was 0.2 eV narrower than measured on average, and it can be 1 eV narrower in an ionic crystal.", "Coordinates of k are in the reciprocal axes of the conventional cell."], "values": {"band_gap_eV": 3.75, "gap_type": "indirect, but nearly direct", "valence_top_at": "zone-boundary point k = (0.5, 0.5, 0)", "conduction_bottom_at": "Γ", "least_direct_gap_eV": 3.77, "least_direct_gap_at": "Γ", "band_gap_with_spin_orbit_eV": 3.62, "gap_type_with_spin_orbit": "direct, or nearly so", "least_direct_gap_with_spin_orbit_eV": 3.62}, "structure": {"cell": {"a": 4.26, "c": 24.191}, "sites": [["Ba", "2a", 0, 0, 0], ["Ba", "4e", 0, 0, 0.1731], ["Hf", "4e", 0, 0, 0.4154], ["O", "2b", 0, 0, 0.5], ["O", "8g", 0, 0.5, 0.084], ["S", "4e", 0, 0, 0.3073]], "relaxed_in": "r²SCAN", "starting_structure": "a calculated one from the Alexandria database"}, "ground_state": {"method": "r²SCAN", "program": "dft", "energy_above_hull_meV_per_atom": 57, "band_gap_eV": 3.01, "band_gap_with_spin_orbit_eV": 2.9, "magnetic_order": "none"}, "run_times": {"this_property": ["HSE06 single point with band energies, 2 runs (12 atoms, 25 k-points): 18 s (bands at 1 k-point) and 19 s (bands at 3 k-points) on 16 vCPUs (AMD EPYC).", "HSE06+SOC single point with band energies (12 atoms, 25 k-points, bands at 1 k-point): 1.8 min on 16 vCPUs (AMD EPYC).", "Together these used 39 vCPU-minutes."]}}